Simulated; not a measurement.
{"series": "exchange with a surface group, as the site's atoms change (reaction: Si(SiH₃)₄(g) + H* → Si(SiH₃)₃* + SiH₄(g); crystal: Ge; face: (001)-2×1; cover of the other sites: H)", "what_changes": "the site's atoms", "about": "These values are gathered from the members' own records, and the series may have further members that aren't given here. A pair of members is compared in the methods that have both. The methods disagree on it if two put it in opposite orders, each by more than any stated margin, and it's otherwise too close to tell if one is within that margin. Signs are counted likewise. A percentage is null where the mean size is within the margin. Agreement between methods doesn't show that they're right.", "quantities": [{"quantity": "the adsorption energy, in eV", "methods_and_checks": [{"for": ["at a surface Ge atom"], "about": "Plane-wave PAW DFT on slabs in the DFT code, with no zero-point terms. A learned potential proposed the structures, r²SCAN+rVV10 converged them, and any other method is a single point on those. This sort of step hasn't been checked against measurements. Where 17 of our saddles' energies from the gas were set against experiments, mostly for small molecules on silicon and metals, r²SCAN+rVV10 was off by 0.38 eV on average (70% of their mean size), and too low in 16. On the same structures the error was 0.30 eV (55%) in rev-vdW-DF2, 0.28 eV (51%) in RPBE. RPBE has no dispersion term, so can put a state that dispersion binds, as it does a large adsorbed molecule, far too high. The methods' agreement is therefore also counted without it."}, {"for": ["at a surface Sn atom next to Ge"], "about": "Plane-wave PAW DFT on slabs in the DFT code, with no zero-point terms. A learned potential proposed the structures, r²SCAN+rVV10 converged them, and any other method is a single point on those. This sort of step hasn't been checked against measurements. Where 17 of our saddles' energies from the gas were set against experiments, mostly for small molecules on silicon and metals, r²SCAN+rVV10 was off by 0.38 eV on average (70% of their mean size), and too low in 16. On the same structures the error was 0.30 eV (55%) in rev-vdW-DF2, 0.28 eV (51%) in RPBE. RPBE has no dispersion term, so can put a state that dispersion binds, as it does a large adsorbed molecule, far too high. The methods' agreement is therefore also counted without it. A value “on a cluster” is a hybrid's on the slab, corrected to the named method on a cluster that is cut from it, and so isn't independent of that hybrid's."}], "members": [{"member": "at a surface Ge atom", "r²SCAN+rVV10": -0.53, "HSE06-D3(BJ)": -0.82, "rev-vdW-DF2": -0.52, "RPBE": 0.47, "ωB97M-V": -0.72}, {"member": "at a surface Sn atom next to Ge", "note": "Its own record lists a doubt.", "r²SCAN+rVV10": -0.53, "CCSD(T) on a cluster": -0.77, "HSE06-D3(BJ)": -0.82, "rev-vdW-DF2": -0.52, "RPBE": 0.47, "ωB97M-V on a cluster": -0.77}], "agreement": {"margin": 0.03, "all methods but RPBE and CCSD(T) on a cluster and ωB97M-V on a cluster": {"on_each_member's_sign": {"agree": 2, "disagree": 0}, "on_each_pair's_order": {"agree": 0, "disagree": 0, "too_close_to_tell": 1}}, "all methods": {"on_each_member's_sign": {"agree": 0, "disagree": 2}, "on_each_pair's_order": {"agree": 0, "disagree": 0, "too_close_to_tell": 1}}, "HSE06-D3(BJ) against r²SCAN+rVV10": {"on_each_member's_sign": {"agree": 2, "disagree": 0}, "on_each_pair's_order": {"agree": 0, "disagree": 0, "too_close_to_tell": 1}, "mean_difference": -0.29, "mean_absolute_difference_as_percent_of_the_mean_size": 54.7, "mean_absolute_difference_in_changes_between_members_as_percent_of_their_mean_size": null}, "rev-vdW-DF2 against r²SCAN+rVV10": {"on_each_member's_sign": {"agree": 2, "disagree": 0}, "on_each_pair's_order": {"agree": 0, "disagree": 0, "too_close_to_tell": 1}, "mean_difference": 0.01, "mean_absolute_difference_as_percent_of_the_mean_size": 1.9, "mean_absolute_difference_in_changes_between_members_as_percent_of_their_mean_size": null}, "RPBE against r²SCAN+rVV10": {"on_each_member's_sign": {"agree": 0, "disagree": 2}, "on_each_pair's_order": {"agree": 0, "disagree": 0, "too_close_to_tell": 1}, "mean_difference": 1.0, "mean_absolute_difference_as_percent_of_the_mean_size": 188.7, "mean_absolute_difference_in_changes_between_members_as_percent_of_their_mean_size": null}}}, {"quantity": "the reaction energy, in eV", "methods_and_checks": [{"for": ["at a surface Ge atom"], "about": "Plane-wave PAW DFT on slabs in the DFT code, with no zero-point terms. A learned potential proposed the structures, r²SCAN+rVV10 converged them, and any other method is a single point on those. This sort of step hasn't been checked against measurements. Where 17 of our saddles' energies from the gas were set against experiments, mostly for small molecules on silicon and metals, r²SCAN+rVV10 was off by 0.38 eV on average (70% of their mean size), and too low in 16. On the same structures the error was 0.30 eV (55%) in rev-vdW-DF2, 0.28 eV (51%) in RPBE. RPBE has no dispersion term, so can put a state that dispersion binds, as it does a large adsorbed molecule, far too high. The methods' agreement is therefore also counted without it."}, {"for": ["at a surface Sn atom next to Ge"], "about": "Plane-wave PAW DFT on slabs in the DFT code, with no zero-point terms. A learned potential proposed the structures, r²SCAN+rVV10 converged them, and any other method is a single point on those. This sort of step hasn't been checked against measurements. Where 17 of our saddles' energies from the gas were set against experiments, mostly for small molecules on silicon and metals, r²SCAN+rVV10 was off by 0.38 eV on average (70% of their mean size), and too low in 16. On the same structures the error was 0.30 eV (55%) in rev-vdW-DF2, 0.28 eV (51%) in RPBE. RPBE has no dispersion term, so can put a state that dispersion binds, as it does a large adsorbed molecule, far too high. The methods' agreement is therefore also counted without it. A value “on a cluster” is a hybrid's on the slab, corrected to the named method on a cluster that is cut from it, and so isn't independent of that hybrid's."}], "members": [{"member": "at a surface Ge atom", "r²SCAN+rVV10": -0.7, "HSE06-D3(BJ)": -0.99, "rev-vdW-DF2": -0.72, "RPBE": 0.16, "ωB97M-V": -0.89}, {"member": "at a surface Sn atom next to Ge", "note": "Its own record lists a doubt.", "r²SCAN+rVV10": -0.83, "CCSD(T) on a cluster": -1.12, "HSE06-D3(BJ)": -1.09, "rev-vdW-DF2": -0.83, "RPBE": -0.05, "ωB97M-V on a cluster": -1.08}], "agreement": {"margin": 0.03, "all methods but RPBE and CCSD(T) on a cluster and ωB97M-V on a cluster": {"on_each_member's_sign": {"agree": 2, "disagree": 0}, "on_each_pair's_order": {"agree": 1, "disagree": 0}}, "all methods": {"on_each_member's_sign": {"agree": 1, "disagree": 1}, "on_each_pair's_order": {"agree": 1, "disagree": 0}}, "HSE06-D3(BJ) against r²SCAN+rVV10": {"on_each_member's_sign": {"agree": 2, "disagree": 0}, "on_each_pair's_order": {"agree": 1, "disagree": 0}, "mean_difference": -0.275, "mean_absolute_difference_as_percent_of_the_mean_size": 35.9, "mean_absolute_difference_in_changes_between_members_as_percent_of_their_mean_size": 23.1}, "rev-vdW-DF2 against r²SCAN+rVV10": {"on_each_member's_sign": {"agree": 2, "disagree": 0}, "on_each_pair's_order": {"agree": 1, "disagree": 0}, "mean_difference": -0.01, "mean_absolute_difference_as_percent_of_the_mean_size": 1.3, "mean_absolute_difference_in_changes_between_members_as_percent_of_their_mean_size": 15.4}, "RPBE against r²SCAN+rVV10": {"on_each_member's_sign": {"agree": 1, "disagree": 1}, "on_each_pair's_order": {"agree": 1, "disagree": 0}, "mean_difference": 0.82, "mean_absolute_difference_as_percent_of_the_mean_size": 107.2, "mean_absolute_difference_in_changes_between_members_as_percent_of_their_mean_size": 61.5}}}]}